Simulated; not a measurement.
{"formula": "Sr2AlSbSe5", "space_group": "Cmc2_1", "property": "spontaneous polarisation and its reversal", "method": {"name": "r²SCAN+rVV10, by the Berry phase along a path from a relaxed non-polar structure, at 0 K", "program": "The DFT code, with our own scripts for that structure, the path, the branch and the barrier", "known_error": "In our tests on 22 ferroelectric phases, the polarisation at 0 K was typically 28% from the one measured at finite temperature and usually too high, by half or more in all five with barriers under 5 meV per atom. At worst it was 6.6 times the measured one in SrBi₂Ta₂O₉ and 3.5 times in Sn₂P₂S₆, or 1.9 and 2.3 times other published values, which we took up only after seeing those misses. No measurement tests the barrier or the field."}, "notes": ["The polarisation is the change from the reference, a non-polar structure halfway to the reversed crystal, on the one branch that the Berry phase follows over 6 points of a path from there to the crystal, which are interpolated and not relaxed. It is the charge that this route carries, and one that moves other atoms, or turns whole molecules, can give another size or the opposite sign.", "The reference was relaxed with its symmetry held, and is given with its own axes, origin and order of sites.", "The ideal field comes from the path's steepest slope of the energy against the polarisation, with the whole crystal turning over at once. Real crystals switch at far lower fields, by moving the walls between domains, if they don't break down first.", "The search went on to far references, which take a large shear, or a shift of over 1.2 Å for some atom or 0.56 Å as a root mean square.", "Of three far references that were found, DFT was given only the two that a learned potential, PET-OMat, chose after relaxing each itself. No value here is the potential's.", "References were sought only in the crystal's primitive cell. An antipolar order that needs a larger cell wasn't tried, and could lie far lower, even below the crystal.", "The values leave out spin–orbit coupling.", "The remaining notes are on the crystal's structure and ground state.", "The gap in r²SCAN+rVV10 is typically 20 to 30% too narrow, by our tests."], "caution": "Some of these results are doubtful; see the notes after them.", "structure": {"cell": {"a": 4.091, "b": 18.236, "c": 12.946}, "sites": [["Sr", "4a", 0, 0.1135, 0], ["Sr", "4a", 0, 0.1255, 0.3542], ["Al", "4a", 0, 0.4475, 0.2639], ["Sb", "4a", 0, 0.2042, 0.6499], ["Se", "4a", 0, 0.0246, 0.6668], ["Se", "4a", 0, 0.2866, 0.0016], ["Se", "4a", 0, 0.3202, 0.3137], ["Se", "4a", 0, 0.3472, 0.6753], ["Se", "4a", 0, 0.4928, 0.9242]], "relaxed_in": "r²SCAN+rVV10", "starting_structure": "a calculated one from the Alexandria database"}, "values": {"spontaneous_polarisation_μC_per_cm2": 24.1, "switching_barrier_upper_bound_meV_per_atom": 169, "polar_well_depth_upper_bound_meV_per_atom": 146, "ideal_switching_field_upper_bound_MV_per_cm": 109, "its_components_along_the_axes_μC_per_cm2": {"c": 24.1}, "quanta_between_branches_μC_per_cm2": {"c": 43.0}, "shifts_along_the_polarisation_Å": {"Sr1": 0.34, "Sr2": -0.07, "Al": 1.26, "Sb": -0.21, "Se1": 0.01, "Se2": -0.16, "Se3": -0.06, "Se4": 0.12, "Se5": 0.1}, "reference_band_gap_eV": 0.37, "reference_energy_above_the_crystal_meV_per_atom": 146, "reference_structure": {"space_group": "Cmcm", "cell": {"a": 4.293, "b": 18.842, "c": 11.993}, "sites": [["Sr", "8f", 0, 0.398, 0.057], ["Al", "4c", 0, 0.1004, 0.25], ["Sb", "4c", 0, 0.731, 0.25], ["Se", "4a", 0, 0, 0], ["Se", "4c", 0, 0.5408, 0.25], ["Se", "4c", 0, 0.8655, 0.25], ["Se", "8f", 0, 0.1928, 0.0977]]}}, "ground_state": {"method": "r²SCAN+rVV10", "program": "dft", "energy_above_hull_meV_per_atom": 12, "magnetic_order": "none"}, "notes_on_the_results": {"notes": ["The shifts of the crystal's sites run from the reference to the crystal, and are measured from the mean of the Se atoms. The largest shift in any direction is 1.54 Å, of Al.", "The path has a hump, 61% of the way from the crystal to the reference. It may be far smaller or absent on a better path, and another route could be easier. Without the hump, the barrier would be the reference's own height.", "The path has a gap at every point that was calculated.", "A far one, in space group C2/c, lies 288 meV per atom above the crystal. It gives no polarisation, since it has no gap, or one under 0.15 eV, in r²SCAN+rVV10 (whose gaps are usually too narrow).", "A far one, in space group P2_1/c, lies 390 meV per atom above the crystal. It gives no polarisation, since on the way to it the gap closes, or falls under 0.15 eV, in r²SCAN+rVV10 (whose gaps are usually too narrow)."]}, "run_times": {"this_property": ["r²SCAN+rVV10 relaxation, 6 runs (18 atoms): from 13 s (24 k-points, 2 steps) to 86 s (80 k-points, 6 steps) on 16 vCPUs (Intel Xeon), summing to 3.9 min.", "r²SCAN+rVV10 single point, 3 runs (18 atoms): from 16 s (80 k-points) to 40 s (192 k-points) on 16 vCPUs (Intel Xeon), summing to 74 s.", "r²SCAN+rVV10 single point with band energies, 7 runs (18 atoms): from 11 s (24 k-points, bands at 10 k-points) to 64 s (80 k-points, bands at 69 k-points) on 16 vCPUs (Intel Xeon), summing to 2.9 min.", "r²SCAN+rVV10 single point with Berry-phase polarisation, 11 runs (18 atoms, 108 k-points): 23 to 47 s each on 16 vCPUs (Intel Xeon), summing to 6.0 min.", "The learned potential PET-OMat, screening of polarisation-switching paths (18 atoms, 3 paths): 13 s on 4 vCPUs (Intel Xeon).", "r²SCAN+rVV10 single point with Berry-phase polarisation, stopped by an error, 2 runs (18 atoms, 108 k-points): 65 s to 2.2 min each on 16 vCPUs.", "Together these used 4.6 vCPU-hours."]}}